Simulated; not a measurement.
{"material": "amorphous Co₄₅B₂₇Y₁₈Fe₁₀", "nominal_atomic_percent": {"B": 27.0, "Co": 45.0, "Fe": 10.0, "Y": 18.0}, "how_its_cells_were_made": "The learned potential PET-OMat-S 1.0 cooled 4 melts of about 100 atoms (starting temperature 3100 to 3300 K) at 86 to 90 K/ps, with its pressure corrected to DFT's, to 45% of their starting temperature, and then to 300 K in a few ps. VASP, in r²SCAN at one k-point, with collinear spin from a ferromagnetic start, then relaxed each glass's atoms and volume at 0 K. So fast a quench leaves more disorder than a real glass has, and the composition may really crystallise or unmix.", "cell": "Number 1 of 4. One cell's values scatter about the glass's.", "atoms_in_the_cell": {"B": 27, "Co": 45, "Fe": 10, "Y": 18}, "structure": {"method": "A learned potential's quench, relaxed in r²SCAN by VASP.", "cubic_cell_side_angstrom": 10.785, "positions_angstrom": {"B": [[9.75, 2.99, 0.66], [9.54, 3.39, 4.0], [2.39, 2.14, 7.07], [4.71, 9.18, 9.11], [9.87, 6.12, 5.36], [3.73, 5.96, 3.7], [2.35, 8.82, 1.05], [7.35, 9.48, 1.42], [5.1, 0.01, 9.65], [2.75, 0.73, 6.04], [3.13, 7.88, 6.71], [2.44, 6.06, 2.54], [4.13, 9.11, 1.37], [0.64, 2.92, 3.82], [3.26, 9.23, 4.12], [7.11, 5.12, 3.26], [5.92, 3.85, 5.92], [9.59, 0.25, 6.43], [4.36, 5.71, 8.26], [3.63, 2.64, 8.2], [1.01, 0.78, 1.33], [2.64, 1.24, 0.7], [7.15, 9.73, 3.26], [8.57, 1.81, 3.84], [6.06, 7.87, 9.57], [7.02, 2.16, 2.83], [9.06, 9.71, 0.78]], "Co": [[6.03, 5.83, 9.26], [1.93, 2.35, 5.15], [3.52, 0.45, 4.2], [0.43, 9.59, 1.04], [7.52, 7.49, 8.13], [7.33, 3.47, 4.44], [2.69, 10.43, 2.11], [8.9, 5.41, 3.91], [2.24, 4.43, 3.69], [10.5, 9.35, 5.96], [1.29, 7.21, 1.4], [0.64, 3.38, 7.15], [9.88, 0.77, 0.5], [2.82, 9.03, 8.33], [0.9, 8.03, 7.43], [9.42, 7.53, 6.62], [5.05, 9.54, 3.21], [3.39, 10.07, 10.49], [4.88, 7.6, 7.82], [2.29, 9.55, 5.88], [1.36, 0.31, 9.93], [4.11, 7.53, 5.0], [5.69, 9.23, 0.19], [1.75, 2.47, 8.99], [7.58, 0.03, 10.53], [8.19, 0.42, 2.26], [9.74, 6.99, 8.88], [0.15, 4.4, 5.11], [4.0, 1.81, 9.99], [5.74, 5.73, 6.74], [8.17, 9.57, 6.72], [6.24, 3.91, 1.93], [10.07, 7.55, 0.29], [2.05, 2.0, 2.64], [0.86, 2.52, 0.33], [10.27, 2.04, 2.43], [0.24, 5.77, 7.06], [6.4, 0.69, 3.98], [3.58, 4.31, 9.29], [5.55, 5.32, 4.45], [4.38, 2.03, 6.45], [7.87, 8.19, 10.65], [3.27, 7.85, 2.65], [8.61, 10.63, 4.63], [2.52, 6.55, 8.1]], "Fe": [[8.46, 3.56, 2.27], [6.33, 1.65, 9.26], [6.74, 9.74, 8.59], [3.2, 0.49, 8.19], [1.25, 8.29, 9.88], [7.75, 2.24, 0.55], [10.06, 2.09, 5.57], [5.74, 3.7, 10.47], [5.5, 3.63, 7.97], [0.85, 0.6, 7.06]], "Y": [[0.66, 0.03, 3.92], [0.12, 4.89, 2.15], [1.36, 7.17, 4.68], [3.26, 3.92, 1.13], [8.33, 4.78, 6.96], [4.96, 9.96, 6.25], [3.7, 7.02, 10.48], [4.59, 2.91, 3.91], [0.81, 5.08, 9.65], [9.72, 9.69, 8.92], [9.33, 8.21, 2.94], [8.2, 5.27, 10.78], [7.01, 7.6, 5.17], [9.62, 2.12, 8.91], [5.24, 0.87, 1.41], [5.98, 7.12, 2.04], [7.24, 1.52, 6.44], [3.08, 4.69, 6.27]]}}, "density": {"method": "The volume that VASP's r²SCAN gave after the learned potential's quench.", "known_error": "Against 31 measured amorphous metals it was 3% high on average, and its root-mean-square error in a change was 9%.", "g_per_cm3": 6.75}}